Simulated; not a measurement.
{"film": "amorphous InGaZnO₄", "defect": "one H in an oxygen vacancy", "method": "Plane-wave PAW DFT in VASP 6.6.1, with the potentials In_d, Ga_d_GW, Zn, O and H, at 450 eV, in a periodic amorphous cell of about 72 metal atoms, made self-consistent at the one k-point (¼, ¼, ¼). Each run begins with a rough one in PBEsol, which in a charged cell gives a BRMIX warning, as it starts from neutral atoms. Every run is a single point at a structure that r²SCAN relaxed in our DFT code, in a cell that a learned potential had quenched. A defect's structure is a minimum from a search about one site. It needn't be the lowest there, nor its charge the stable one. The cell has one defect for about 100 O, and a uniform background cancels any charge. Its O are matched to the perfect film's by the least movement, which also names any vacant site, and a distance from the defect is from the nearest of that site and its H. r²SCAN and LAK are meta-GGAs, and HSE06 is a screened hybrid. A shift is a core electron's binding energy, as XPS sees it, less its element's mean in the perfect cell. An initial-state shift has no hole, and is that of the depth of r²SCAN's 1s level, for the metals too. A shift with the hole comes from the cost in total energy of taking an electron from one atom's O 1s, In 3d, Ga 2p or Zn 2p shell and out of the cell, while the valence electrons relax, without spin, and the atoms and the other core electrons are held. That cost less the 1s level's depth is set against its mean over eight O, or two atoms of that metal, drawn at random from the perfect cell, and the difference is added to the initial-state shift. A defect's cell is aligned with the perfect one on the levels of the half of the atoms that lie furthest from the defect. The atoms described are any hydroxyl's O, the nearest metal to any H on metal and, where electrons are trapped, the nearby metal or pair of metals whose spheres gain most s electrons in r²SCAN. Beside an H, those must also match the metals that hold the electrons in our DFT code. If that leaves no O or no metal, the most changed one is added, which is that within 4 Å whose 1s level the defect moves most, up or down. In, Ga and Zn count as bonded to O within 2.65, 2.35 and 2.5 Å, and to H within 2.45, 2.2 and 2.25, and H to O within 1.3.", "film's_making": "The film is modelled by 8 cubic, periodic and stoichiometric cells of 168 atoms, with no surface and no hydrogen of their own. A learned potential cooled each from a melt, at 10 K/ps from 1,900 to 700 K, at no pressure. r²SCAN relaxed the cells to zero pressure, though a cube keeps a shear stress of about 1 GPa, and aged them: it put a vacancy (neutral, and +2) or a proton at each O, or a hydride beside each metal atom, relaxed, undid that and relaxed again, and kept any form that was over 0.04 eV lower with no O–O or metal–metal bond. A wider search can still find lower ones. A sputtered or ALD film isn't made so, and its structure may differ.", "known_errors": "An initial-state shift can have the wrong sign beside a defect: in our first 450 or so defects, r²SCAN's hole added 0.4 to 1.0 eV at a hydroxyl, and took 0.3 to 1.0 eV from a metal with trapped electrons, 0.2 ± 0.1 from a hydride's metal and 0.1 ± 0.2 from an O beside a vacancy. Beside a charged defect that was alone, with no free carriers, the shifts would be roughly 0.2 eV higher for each positive charge and lower for each negative one, which can be 100% of them, and that isn't added. The few drawn atoms leave the zero of the shifts with a hole unsure by about 0.04 eV, or 8% of a shift of 0.5 eV. In five defects' cells, a cutoff of 600 eV or four k-points moved r²SCAN's shifts by at most 0.01 eV, or 2% of their mean size. Between gases, such shifts were within about 5% of those of PySCF with all electrons, though each metal had only two or three gases. No larger cell was tried, and no second code has repeated a film.", "lab_check": "Against hydroxyls' measured O 1s shifts in eight crystalline hydroxides and oxyhydroxides, r²SCAN's were 14% (0.16 eV) off on average, mostly too small, which passes our bar of 25%. LAK's and HSE06's were 12% off. In amorphous InGaZnO₄, ZnGa₂O₄ and ZnAl₂O₄, seven separations of O 1s from a metal's line, less the same in that metal's own oxide, were 92% (0.23 eV) off in r²SCAN, which misses that bar, though the sources themselves scatter by 0.1 to 0.3 eV. The shifts of metal–metal bonds in GaSe and InSe had the right sign and were 33% too small, but are too few for a test. No shift at a vacancy or a hydride was checked.", "series": "XPS shifts: single H atoms in oxygen vacancies in amorphous InGaZnO₄", "cell": {"name": "cell 8, site 114", "atoms_with_no_defect": "In24 Ga24 Zn24 O96", "side_Å": 12.92, "film's_density_g/cm³": 5.84}, "charge": "−1", "hydrogen_is": "H on metal", "metals_about_the_vacant_site_in_the_perfect_film": "Ga2Zn", "atoms_within_4_Å_of_the_defect_or_described_below,_by_their_numbers_in_this_cell,_xyz_in_Å": "the vacant site: 0.79 0.86 -1.29; H 167: 0.00 0.00 0.00; Ga 34: -0.65 1.40 -0.17; Ga 39: 2.28 1.43 -1.32; Zn 55: 0.28 1.23 -2.78; O 147: -1.14 2.46 -1.76; O 142: -2.47 1.11 0.10; O 161: 1.46 -2.21 -0.72; Ga 46: 1.42 -2.14 1.15; O 116: 1.87 -0.57 2.02; O 145: -0.10 2.63 1.03; O 78: -1.27 0.07 -3.17; O 137: 2.94 1.94 0.45; O 81: 2.52 3.30 -1.73; O 162: 3.70 0.23 -1.79; Zn 59: -2.52 0.50 1.98; O 80: -2.44 -1.83 -1.19; O 151: 0.40 2.69 -4.16; In 20: -2.99 0.16 -1.69; O 149: 0.02 -2.81 2.12; Zn 49: 1.71 2.60 1.77; Zn 48: 0.91 0.27 3.48; O 115: -1.05 0.64 3.40; O 101: -2.91 -1.41 1.82; Ga 32: -0.58 -1.45 -3.92; O 135: 1.08 -0.99 -4.63; Ga 28: 0.47 -3.64 -1.40; In 7: 2.52 3.44 -3.81", "about_this_form": ["A wider search in r²SCAN has since found a lower form at this site and charge.", "Its H is bonded as at charge +1, and metals nearby trap the two further electrons. Except in Ga-rich films with no In, such forms nearly always lie over their site's form at +1 in HSE06, even with the Fermi level at the conduction edge.", "The film doesn't go back once this defect is undone, so its changes include a lasting rearrangement."], "atoms": [{"line": "O 1s of atom 162", "is": "the most changed O within 4 Å", "neighbours_(and_how_many_O_each_metal_has)": "Ga at 1.83 Å (4 O), Ga at 1.92 Å (3 O), In at 2.18 Å (6 O)", "from_the_defect_Å": 3.03, "in_the_perfect_film": "Ga at 1.84 Å (4 O), Ga at 1.85 Å (4 O), In at 2.21 Å (6 O)", "moved_from_there_Å": 0.06, "initial-state_shift_in_r²SCAN_eV": -0.06, "of_which_the_change_from_the_perfect_film_eV": -0.37, "shift_with_the_hole_eV": {"r²SCAN": -0.12, "LAK": -0.12, "HSE06": -0.15}}, {"line": "Ga 2p of atom 34", "is": "the nearest metal to an H on metal", "neighbours": "O at 1.80, 1.86 and 1.98 Å; H at 1.55 Å; nearest metal Zn at 2.77 Å", "from_the_defect_Å": 1.55, "in_the_perfect_film": "O at 1.78, 1.80, 1.85 and 1.90 Å; nearest metal Zn at 2.78 Å", "moved_from_there_Å": 0.4, "initial-state_shift_in_r²SCAN_eV": -0.03, "of_which_the_change_from_the_perfect_film_eV": 0.05, "shift_with_the_hole_eV": {"r²SCAN": -0.26, "LAK": -0.32, "HSE06": -0.31}}, {"line": "Ga 2p of atom 39", "is": "a metal with a share of the trapped electrons", "neighbours": "O at 1.92, 1.93 and 1.96 Å; nearest metal Zn at 2.49 Å", "from_the_defect_Å": 1.6, "in_the_perfect_film": "O at 1.83, 1.84, 1.85 and 1.86 Å; nearest metal Ga at 3.07 Å", "moved_from_there_Å": 0.34, "s_electrons_gained_in_r²SCAN": 0.12, "initial-state_shift_in_r²SCAN_eV": 0.01, "of_which_the_change_from_the_perfect_film_eV": -0.1, "shift_with_the_hole_eV": {"r²SCAN": -0.44, "LAK": -0.47, "HSE06": -0.48}}, {"line": "Zn 2p of atom 55", "is": "a metal with a share of the trapped electrons", "neighbours": "O at 1.97, 2.01 and 2.14 Å; nearest metal Ga at 2.49 Å", "from_the_defect_Å": 1.62, "in_the_perfect_film": "O at 1.89, 1.90, 1.96 and 2.22 Å; nearest metal Ga at 2.78 Å", "moved_from_there_Å": 0.4, "s_electrons_gained_in_r²SCAN": 0.06, "initial-state_shift_in_r²SCAN_eV": 0.59, "of_which_the_change_from_the_perfect_film_eV": 0.24, "shift_with_the_hole_eV": {"r²SCAN": 0.02, "LAK": 0.0, "HSE06": -0.01}}], "other_atoms_within_4_Å": {"columns": "the atom (and its neighbours), its distance from the defect in Å, its initial-state shift in r²SCAN, and the change in that from the perfect film, in eV", "rows": ["O 147 (InGa2Zn) 2.55 0.10 -0.23", "O 142 (InGaZn) 2.71 -0.32 -0.14", "O 161 (InGa2) 2.74 0.32 -0.04", "Ga 46 (4 O) 2.81 -0.10 -0.08", "O 116 (Ga2Zn) 2.82 0.21 -0.09", "O 145 (Ga2Zn) 2.82 -0.19 -0.23", "O 78 (In2GaZn) 2.89 0.05 -0.19", "O 137 (InGa2Zn) 2.98 0.28 -0.24", "O 81 (In2Ga) 3.02 -0.41 -0.29", "Zn 59 (4 O) 3.24 0.06 0.17", "O 80 (In2Ga) 3.27 -0.67 0.12", "O 151 (In3Zn) 3.42 0.21 -0.09", "In 20 (6 O) 3.44 -0.15 0.02", "O 149 (InGaZn, was InGaZn2) 3.52 0.07 -0.13", "Zn 49 (4 O) 3.58 0.09 -0.07", "Zn 48 (4 O) 3.61 -0.11 0.03", "O 115 (InZn3) 3.61 0.23 -0.05", "O 101 (GaZn2) 3.71 -0.34 -0.01", "Ga 32 (4 O) 3.75 0.07 -0.12", "O 135 (Ga2Zn) 3.83 0.56 -0.13", "Ga 28 (5 O) 3.92 0.40 -0.09", "In 7 (6 O) 4.00 -0.15 0.01"]}, "initial-state_shifts_in_r²SCAN_of_the_cell's_95_O": {"mean_change_from_the_perfect_film_of_the_15_within_4_Å_eV": -0.14, "greatest_eV": {"here": 0.99, "at_the_same_sites_in_the_perfect_film": 0.99}, "number_over_+0.8_eV": {"here": 1, "at_the_same_sites_in_the_perfect_film": 1}}, "rough_addition_to_the_shifts_beside_the_defect_if_it_were_alone,_with_no_background_or_free_carriers,_as_a_point_charge_in_the_film's_calculated_static_permittivity_eV": -0.2, "mean_seconds_for_one_hole_on_16_vCPUs,_with_the_last_two_starting_from_r²SCAN's_orbitals": {"the start in PBEsol": 283, "r²SCAN": 464, "LAK": 552, "HSE06": 3040}, "run_times": ["r²SCAN ground state, with core levels and field gradients, in VASP, 2 runs (168 atoms): 492 to 511 s each on 16 vCPUs (AMD EPYC, Intel Xeon).", "single points with a core hole in r²SCAN, then LAK, then HSE06, in VASP, 4 runs (168 atoms): 3,498 to 5,454 s each on 16 vCPUs (AMD EPYC, Intel Xeon).", "LAK ground state, with core levels and field gradients, in VASP (168 atoms): 580 s on 16 vCPUs (Intel Xeon).", "HSE06 ground state, with core levels and field gradients, in VASP (168 atoms): 2,880 s on 16 vCPUs (AMD EPYC)."]}